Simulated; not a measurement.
{"formula": "CsSr2UO5", "space_group": "Immm", "property": "band gap", "method": {"name": "HSE06, without phonons or spin–orbit coupling", "program": "dft", "known_error": "We have no test on such magnets, and in our tests on four magnetic dioxides of actinides HSE06 missed the measured gap by 0.3 eV on average."}, "notes": ["Whether the gap is direct is judged in the zone of the magnetic cell, which is twice as large as the crystal's primitive cell and folds its bands.", "Spin–orbit coupling, which is left out, splits a partly filled f shell, and may change this gap markedly.", "The remaining notes are on the crystal's structure and ground state.", "The ground state's moments on uranium are the spins alone, without the orbital moments that spin–orbit coupling brings. The real moments on uranium, and their order, may be quite different, or they may vanish.", "r²SCAN+U can choose the wrong magnetic order, or give one to a crystal that really has none."], "values": {"band_gap_eV": 3.74, "gap_type": "indirect, but nearly direct", "least_direct_gap_eV": 3.75, "band_gap_with_spin_orbit_eV": null, "sizes_of_the_largest_moments_within_atomic_spheres_μB": {"U": 0.88}}, "structure": {"cell": {"a": 4.397, "b": 6.485, "c": 11.672}, "sites": [["Cs", "2a", 0, 0, 0], ["Sr", "4j", 0.5, 0, 0.2755], ["U", "2c", 0.5, 0.5, 0], ["O", "2d", 0.5, 0, 0.5], ["O", "8l", 0, 0.2163, 0.3616]], "relaxed_in": "r²SCAN+U (U = 1 eV on uranium)", "starting_structure": "a calculated one from the Alexandria database"}, "ground_state": {"method": "r²SCAN+U", "program": "dft", "energy_above_hull_meV_per_atom": 0, "band_gap_eV": 2.5, "band_gap_with_spin_orbit_eV": 2.21, "magnetic_order": "antiferromagnetic"}, "notes_on_the_results": {"notes": ["HSE06 with spin–orbit coupling isn't set up here for magnets. The change that the coupling makes in r²SCAN+U would leave a gap of 3.45 eV, but what it does to this partly filled shell there needn't hold in HSE06."]}, "run_times": {"this_property": ["HSE06 single point with band energies, 2 runs (18 atoms, 30 k-points, bands at 5 k-points, spin-polarised): 7.5 to 12 min each on 16 vCPUs (Intel Xeon).", "PBEsol+U single point, 2 runs (18 atoms, 12 k-points, spin-polarised): 11 to 16 s each on 4 vCPUs (Intel Xeon).", "PBEsol+U search for the lowest filling of the orbitals (18 atoms, 12 k-points, spin-polarised, light settings): 9 s on 4 vCPUs (Intel Xeon).", "Together these used 5.2 vCPU-hours."]}}